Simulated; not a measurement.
{"step": "Si–H + NH₃ → Si–NH₂ + H₂", "site": "a dangling bond on Si, backed by three Si", "place": "0.8 Å into the Si₀.₇₅Ge₀.₂₅ from interface 2, strained Si₀.₇₅Ge₀.₂₅(001) under SiO₂", "stack": "SiO₂ on strained Si₀.₇₅Ge₀.₂₅(001)", "series": ["a molecule that takes the H off one passivated site (at H110, a dangling bond on Si, backed by three Si) in a stack of SiO₂ on strained Si₀.₇₅Ge₀.₂₅(001), by the molecule", "the step X–H + NH₃ → X–NH₂ + H₂ (X is the site's own atom), at the dangling bonds in a stack of SiO₂ on strained Si₀.₇₅Ge₀.₂₅(001)", "X–H + NH₃ → X–NH₂ + H₂ (X is the site's own atom), at the dangling bond that H110 leaves in a stack of SiO₂ on Si(001) (model 3), and in stacks of the same bonding, by the channel's share of Ge"], "model": "The clean cell has 208 atoms and is 10.9 × 10.9 Å in the plane. It repeats 18 Å of Si₀.₇₅Ge₀.₂₅ and 12 Å of amorphous SiO₂, with no vacuum. In the plane the Si₀.₇₅Ge₀.₂₅ has r²SCAN's lattice constant of Si (a = 5.444 Å). The alloy is ordered, but its atoms that bond to the film's anions are all Si, and so are those that bear H. Its band edges are those of a 16-atom cell of another order, which in r²SCAN lay within 0.06 eV (about 10% of the gap) of the mean of six random 64-atom ones. The film is one small, fully bonded network of about 2.2 g/cm³, which stands in for the glass. The channel's atoms with one, two and three bonds to O number 2, 5 and 2 at interface 1, and 2, 5 and 0 at interface 2. The cell has the bonds of a model of SiO₂ on Si(001). That is one of 48 networks that were annealed by switching bonds under a model of springs, with six H atoms on chosen sorts of site. The learned potential PET-MAD relaxed the lowest, and r²SCAN chose among eight for a low energy, a clean gap, a small field in the channel and a usual density. The cell was aged until 47 anneals and pushes with PET-MAD proposed nothing that r²SCAN put 0.01 eV lower. r²SCAN then relaxed its atoms and its period. A real interface has many local structures, and this is only one. The disorder of so small a cell leaves a built-in field of about 0.5 V/nm in the film, in HSE06, which shifts its levels with depth. The alloy's order has two planes of pure Si and two of half Ge in turn, which a trend with depth will follow. The three planes beside interface 2 have no Ge.", "method": "Plane-wave PAW DFT in our DFT code, with waves that fade out about a cutoff of 510 eV and end at 561, the one k-point (¼, ¼, ¼) and 0.01 eV of Gaussian smearing. A model of springs sketched routes for this step, with its possible partners and the sides from which they meet. PET-MAD and another learned potential followed those, and proposed 4 routes. The meta-GGA r²SCAN took a single point at each one's top, and relaxed the ends of each, with all atoms free in a fixed lattice. It ran a climbing-image nudged elastic band of five inner images on 2 of them, and the one with about the lowest top is given, with a preference for the named bonds and for low ends. The screened hybrid HSE06 then relaxed that route's ends and band again. The values in the double range-separated hybrid HISS are single points on HSE06's structures. The values in r²SCAN+rVV10 and the GGA RPBE are single points on r²SCAN's structures. The periodic images of each stage's fitted dipole are removed by this study's own model of layered dielectrics. Every functional's start, top and end were solved with a search for lower electronic states. This is one step at one site of one model, and another mechanism can be lower. The energies have no vibrations, tunnelling or temperature.", "known_errors": "Against 10 measured activation energies of H₂'s reaction with dangling bonds and of the H's loss, with zero-point terms, HSE06 was 0.35 eV off on average (16% of their size). That missed our marks, but beat predicting no change between like cases. The others' mean misses were: HISS 0.36 eV (17%), r²SCAN 0.39 eV (18%). At the Si and Ge of a channel, its barriers counted from H₂ in the gas were on average 0.33 eV too low (21%), and its energies to free an H atom 0.48 eV too high (18%). Some of the measured barriers count from H₂ dissolved in the oxide, which could move that first error by 0.1 eV (6%) either way. Those are all in Si, SiGe, SiC or SiO₂, and no other material's, passivant's or step's energy was checked. In 162 cases drawn at random, a wider search from another seed found a top over 0.1 eV lower in r²SCAN for 11, by up to 1.05 eV (65% of its barrier). In 124 cases, VASP's r²SCAN barrier on the same structures differed by 0.01 eV on average (0.9%).", "conventions": "The reaction energy is the end's less the start's. Each is this route's own local minimum, with the reactants or the products side by side, and their lowest form can lie well under it. Atoms keep their numbers in the clean stack, but for added ones and the site's own H, which follow those, and z runs across the layers. Each near atom is given in one periodic image, so a bond may cross the cell's edge. An IAO charge is an atom's charge in our DFT code's intrinsic atomic orbitals.", "bonds_in_HSE06": {"broken": ["Si7–H209", "N210–H213"], "formed": ["Si7–N210", "H209–H213"]}, "barrier_eV": {"HSE06": 1.0, "HISS": 1.16, "r²SCAN": 1.03, "r²SCAN+rVV10": 1.03, "RPBE": 0.93}, "reverse_barrier_eV": {"HSE06": 0.91, "HISS": 1.05, "r²SCAN": 0.95, "r²SCAN+rVV10": 0.96, "RPBE": 0.89}, "reaction_energy_eV": {"HSE06": 0.09, "HISS": 0.1, "r²SCAN": 0.08, "r²SCAN+rVV10": 0.07, "RPBE": 0.05}, "eV over the neutral passivated site alone and NH₃ in the gas": {"start": {"HSE06": 0.82, "HISS": 0.75, "r²SCAN": 0.56, "r²SCAN+rVV10": 0.31, "RPBE": 1.36}, "top": {"HSE06": 1.83, "HISS": 1.9, "r²SCAN": 1.59, "r²SCAN+rVV10": 1.34, "RPBE": 2.29}, "end": {"HSE06": 0.92, "HISS": 0.85, "r²SCAN": 0.64, "r²SCAN+rVV10": 0.38, "RPBE": 1.4}}, "agreement_of_the_functionals": {"spread_of_the_barrier": "0.23 eV, or 23% of HSE06's barrier", "all_give_the_reaction_energy_one_sign": true}, "paths": {"HSE06": {"distance_along_it_angstrom": [0.0, 2.99, 7.03, 9.05, 11.64, 13.28, 15.31], "uncorrected_energy_eV": [0.0, 0.19, 0.3, 0.33, 1.0, 0.3, 0.09], "lengths_angstrom": {"Si7–H209": [1.48, 1.46, 1.48, 1.54, 2.52, 2.57, 2.71], "Si7–N210": [4.4, 3.02, 2.06, 1.93, 1.79, 1.71, 1.73], "H209–H213": [3.64, 3.1, 2.16, 2.3, 1.01, 0.75, 0.75], "N210–H213": [1.01, 1.01, 1.02, 1.02, 1.31, 2.32, 2.68]}}, "r²SCAN": {"distance_along_it_angstrom": [0.0, 2.79, 6.9, 9.02, 11.54, 13.52, 14.98], "uncorrected_energy_eV": [0.0, 0.22, 0.35, 0.37, 1.03, 0.17, 0.08], "lengths_angstrom": {"Si7–H209": [1.48, 1.46, 1.48, 1.54, 2.53, 2.59, 2.74], "Si7–N210": [4.34, 3.05, 2.09, 1.94, 1.8, 1.71, 1.73], "H209–H213": [3.59, 3.14, 2.2, 2.3, 1.01, 0.75, 0.74], "N210–H213": [1.01, 1.01, 1.02, 1.02, 1.31, 2.31, 2.66]}}}, "hydrogen's_vibrations_in_r²SCAN": {"moving_atoms_with_all_others_held": ["H209", "H213"], "harmonic_modes_per_cm": {"start": [567, 665, 861, 1252, 2181, 3484], "top": ["1087i", 739, 999, 1398, 1490, 1629], "end": [254, 290, 454, 629, 767, 4330]}, "zero_point_energy_to_add_eV": {"barrier": {"H": -0.171, "D": -0.121}, "reverse_barrier": {"H": -0.029, "D": -0.021}, "reaction_energy": {"H": -0.142, "D": -0.1}}}, "rates": {"about": "Estimates as (kT/h) exp(−barrier/kT), with any zero-point term above, and with no entropy or tunnelling. They are for atoms that already lie as at that end, so the supply of a reactant isn't in them. A barrier under 0.15 eV has none, nor has a path with no top between its ends, or an end that is held or that lies over a dip. The isotope ratio is from the harmonic partition functions of the modes above. An error of 0.1 eV is a factor of 18 at 125 °C, and of 6 at 400 °C.", "forward at 125 °C": {"log10_per_second": {"HSE06": 2.4, "HISS": 0.4, "r²SCAN": 2.0, "r²SCAN+rVV10": 2.0, "RPBE": 3.3}, "spread_in_decades": 2.9, "rate_over_that_with_D_for_every_moving_H": 5.0}, "forward at 400 °C": {"log10_per_second": {"HSE06": 6.9, "HISS": 5.7, "r²SCAN": 6.7, "r²SCAN+rVV10": 6.7, "RPBE": 7.5}, "spread_in_decades": 1.8, "rate_over_that_with_D_for_every_moving_H": 2.8}, "reverse at 125 °C": {"log10_per_second": {"HSE06": 1.8, "HISS": 0.0, "r²SCAN": 1.3, "r²SCAN+rVV10": 1.1, "RPBE": 2.0}, "spread_in_decades": 2.0, "rate_over_that_with_D_for_every_moving_H": 2.4}, "reverse at 400 °C": {"log10_per_second": {"HSE06": 6.6, "HISS": 5.5, "r²SCAN": 6.3, "r²SCAN+rVV10": 6.2, "RPBE": 6.7}, "spread_in_decades": 1.2, "rate_over_that_with_D_for_every_moving_H": 2.1}}, "electrons_in_HSE06": {"gap of Si₀.₇₅Ge₀.₂₅, eV": 0.91, "start": {"iao_charges": {"H209": -0.08, "N210": -0.8, "H211": 0.3, "H212": 0.29, "H213": 0.29, "Si7": 0.09}, "localised orbitals over the valence edge of Si₀.₇₅Ge₀.₂₅": [{"eV": -2.72, "spin": "both", "filling": 1.0, "largest_shares": {"N210": 0.21}}]}, "top": {"iao_charges": {"H209": -0.23, "N210": -0.77, "H211": 0.3, "H212": 0.32, "H213": 0.21, "Si7": 0.37}}, "end": {"iao_charges": {"H209": 0.05, "N210": -0.89, "H211": 0.3, "H212": 0.3, "H213": -0.02, "Si7": 0.46}}}, "ends_in_HSE06": {"start": [{"atom": "H209", "bonds_angstrom": {"Si7": 1.483}}, {"atom": "N210", "bonds_angstrom": {"H213": 1.007, "H212": 1.01, "H211": 1.011}, "bond_angles_degrees": [105.6, 106.0, 106.7]}, {"atom": "H211", "bonds_angstrom": {"N210": 1.011}}, {"atom": "H212", "bonds_angstrom": {"N210": 1.01}}, {"atom": "H213", "bonds_angstrom": {"N210": 1.007}}, {"atom": "Si7", "bonds_angstrom": {"H209": 1.483, "Si15": 2.366, "Si16": 2.376, "Si8": 2.43}, "bond_angles_degrees": [104.6, 108.0, 108.2, 108.3, 112.2, 115.1]}], "end": [{"atom": "H209", "bonds_angstrom": {"H213": 0.746}}, {"atom": "N210", "bonds_angstrom": {"H211": 1.007, "H212": 1.01, "Si7": 1.728}, "bond_angles_degrees": [108.6, 114.6, 117.2]}, {"atom": "H211", "bonds_angstrom": {"N210": 1.007}}, {"atom": "H212", "bonds_angstrom": {"N210": 1.01}}, {"atom": "H213", "bonds_angstrom": {"H209": 0.746}}, {"atom": "Si7", "bonds_angstrom": {"N210": 1.728, "Si15": 2.333, "Si16": 2.405, "Si8": 2.429}, "bond_angles_degrees": [101.7, 106.4, 106.6, 108.5, 110.7, 122.6]}]}, "near_atoms_in_HSE06_angstrom": {"start": {"H213": [1.28, 0.35, -2.04], "H209": [-1.57, -0.38, 0.1], "N210": [0.39, 0.6, -2.46], "H211": [-0.25, 0.68, -1.69], "H212": [0.5, 1.53, -2.84], "Si7": [-1.29, -0.15, 1.54], "Si8": [0.41, 1.59, 1.56], "O185": [0.68, 2.12, 0.0], "O146": [0.84, -1.81, -1.44], "Si139": [2.17, -2.27, -0.64], "O160": [2.95, -1.03, 0.05], "O186": [-1.76, -2.31, -1.5], "Si16": [-0.44, -2.02, 2.72], "O156": [1.69, -3.35, 0.44], "Si11": [2.23, 0.65, 2.75], "Si129": [1.74, 3.14, -0.68], "O199": [2.68, 2.35, -1.73], "O170": [-2.44, 2.46, -1.89], "O159": [-1.67, 0.69, -3.89], "Si3": [3.78, -0.46, 1.36], "Si6": [0.67, -3.8, 1.63], "Si128": [-3.33, -2.24, -1.2], "O175": [-3.56, -2.33, 0.41], "O194": [-0.52, -1.83, -3.74], "Si15": [-3.19, 0.66, 2.69], "O167": [-3.97, -0.85, -1.74], "Si140": [-2.61, 1.9, -3.43], "Si118": [-0.7, -0.43, -4.56], "Si120": [-3.17, 3.4, -0.79], "O161": [-4.21, 2.49, 0.04], "Si112": [3.7, 1.78, -2.85], "O176": [0.67, 0.17, -5.14], "O195": [2.88, 1.06, -4.04], "Si4": [-4.84, 1.77, 1.38]}, "top, those over 0.1 Å from the start": {"H213": [0.0, 0.0, 0.0], "H209": [0.87, 0.07, 0.5], "N210": [-1.31, -0.05, -0.09], "H211": [-1.53, -0.89, -0.6], "H212": [-1.67, 0.77, -0.57], "Si7": [-1.34, -0.03, 1.7], "Si8": [0.49, 1.54, 1.54], "O185": [0.6, 2.31, 0.05], "O146": [0.85, -1.71, -1.6], "Si139": [2.15, -2.18, -0.72], "O160": [3.05, -1.03, -0.03], "O156": [1.58, -3.22, 0.36], "O199": [2.57, 2.19, -1.74], "O159": [-1.4, 0.67, -3.63], "Si128": [-3.34, -2.33, -1.26], "Si15": [-3.27, 0.73, 2.76], "Si140": [-2.47, 1.86, -3.36], "O176": [0.69, 0.11, -5.04], "O195": [2.94, 0.94, -4.04]}, "end, those over 0.1 Å from the start": {"H213": [0.63, -0.72, 0.61], "H209": [0.75, -0.34, -0.02], "N210": [-1.87, -0.02, -0.07], "H211": [-2.72, 0.48, -0.27], "H212": [-1.17, 0.26, -0.74], "Si7": [-1.41, -0.02, 1.6], "O185": [0.59, 2.07, 0.01], "O146": [1.0, -1.77, -1.74], "Si139": [2.21, -2.22, -0.74], "O160": [3.08, -1.04, -0.05], "O186": [-1.63, -2.42, -1.49], "Si16": [-0.53, -1.96, 2.71], "O156": [1.55, -3.18, 0.36], "Si129": [1.7, 3.03, -0.69], "O199": [2.62, 2.14, -1.68], "O159": [-1.37, 0.64, -3.6], "Si6": [0.62, -3.71, 1.59], "Si128": [-3.2, -2.24, -1.17], "O194": [-0.58, -1.91, -3.8], "Si15": [-3.26, 0.74, 2.79], "O167": [-3.9, -0.91, -1.8], "Si140": [-2.45, 1.84, -3.36], "O176": [0.7, 0.07, -5.0], "O195": [2.95, 0.94, -4.02]}}, "other_routes_in_r²SCAN": ["Its top lies 0.30 eV over the given one's."], "run_times": ["r²SCAN relaxation in our DFT code (208 atoms): 37 s on 16 vCPUs (AMD EPYC).", "r²SCAN single point with a search for lower states in our DFT code, 4 runs (208 to 212 atoms): 97 to 241 s each on 16 vCPUs (AMD EPYC, Intel Xeon).", "sketches of the reaction's routes from a model of springs: 3 s on 2 vCPUs (AMD EPYC).", "searches for saddles and their ends with a learned potential, and not DFT (212 atoms): 100 s on one shared H100.", "r²SCAN single point in our DFT code, 4 runs (212 atoms): 46 to 84 s each on 16 vCPUs (AMD EPYC, Intel Xeon).", "r²SCAN relaxation of a reaction's end in our DFT code, 8 runs (212 atoms): 122 to 644 s each on 16 vCPUs (AMD EPYC, AMD EPYC 9755, Intel Xeon, Intel Xeon 6975P-C).", "search of the reaction's routes with the learned potential PET-MAD (212 atoms): 967 s on 16 vCPUs (AMD EPYC).", "r²SCAN elastic band in our DFT code, 2 runs (212 atoms): 2,607 to 3,849 s each on 16 vCPUs (Intel Xeon).", "HSE06 relaxation in our DFT code (208 atoms): 221 s on 16 vCPUs (AMD EPYC).", "HSE06 single point with a search for lower states in our DFT code, 3 runs (208 to 212 atoms): 30 to 34 s each on one H100.", "HSE06 relaxation of a reaction's end in our DFT code, 2 runs (212 atoms): 238 to 281 s each on 16 vCPUs (AMD EPYC).", "HSE06 elastic band in our DFT code (212 atoms): 2,939 s on 32 vCPUs (Intel Xeon).", "HSE06 single point with a search for lower states in our DFT code (212 atoms): 462 s on 32 vCPUs (AMD EPYC).", "HISS single point with a search for lower states in our DFT code, 3 runs (212 atoms): 45 s each on one H100.", "HISS single point with a search for lower states in our DFT code (208 atoms): 58 s on one H200.", "RPBE single point with a search for lower states in our DFT code, 4 runs (208 to 212 atoms): 51 to 142 s each on 16 vCPUs (AMD EPYC, Intel Xeon).", "r²SCAN+rVV10 single point with a search for lower states in our DFT code, 4 runs (208 to 212 atoms): 75 to 263 s each on 16 vCPUs (AMD EPYC, Intel Xeon).", "r²SCAN displacements of hydrogen in our DFT code, 3 runs (212 atoms): 255 to 464 s each on 16 vCPUs (AMD EPYC, AMD EPYC 9755, Intel Xeon)."]}